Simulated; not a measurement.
{"formula": "Bi2TeS5", "space_group": "Cmcm", "property": "effective masses", "method": {"name": "r²SCAN+rVV10 without spin–orbit coupling or phonons, as the bare bands' conductivity masses, averaged over each edge's carriers at 300 K", "program": "The DFT code and BoltzTraP2 26.3.1", "known_error": "In our tests against HSE06 with spin–orbit coupling, r²SCAN's mean masses were 8% off for the electrons of 12 semiconductors and 13% off for the holes of nine, which were mostly too light."}, "notes": ["The layers lie in the ac plane.", "A carrier's mass is the harmonic mean over directions.", "The distance to the next band is the least at one k-point, among the states within 0.1 eV of the edge.", "Spin–orbit coupling on its heavy atoms can change the masses markedly.", "Coordinates of k are in the reciprocal axes of the conventional cell.", "The remaining notes are on the crystal's structure and ground state.", "The ground state's two gaps alone don't show whether spin–orbit coupling has inverted the bands.", "Without spin–orbit coupling, the gap in r²SCAN+rVV10 of a compound of Pb, Bi or Po can be far wider than the real one, as it is in PbTe and Bi₂Te₃."], "caution": "Some of these results are doubtful; see the notes after them.", "values": {"electron_mass_mₑ": 0.15, "electron_masses_by_direction_mₑ": {"along a": 0.056, "along c": 0.78, "along b": 3.0}, "electron_mass_within_layers_mₑ": 0.1, "electron_density_of_states_mass_mₑ": 0.82, "effective_density_of_conduction_states_at_300_K_per_cm3": 1.9e+19, "conduction_bottom_at": "zone-boundary point k = (0.5, 0.5, 0)", "distance_to_the_next_conduction_band_eV": 0.21, "hole_mass_mₑ": 0.55, "hole_masses_by_direction_mₑ": {"along a": 0.22, "along c": 1.9, "along b": 2.2}, "hole_mass_within_layers_mₑ": 0.4, "hole_density_of_states_mass_mₑ": 1.8, "effective_density_of_valence_states_at_300_K_per_cm3": 6.2e+19, "valence_top_at": "near k = (0.57, 0, 0)", "distance_to_the_next_valence_band_eV": 0.0}, "structure": {"cell": {"a": 5.502, "b": 13.951, "c": 12.69}, "sites": [["Bi", "8f", 0, 0.1678, 0.0675], ["Te", "4c", 0, 0.8341, 0.25], ["S", "4c", 0, 0.2904, 0.25], ["S", "8f", 0, 0.0522, 0.6133], ["S", "8f", 0, 0.3144, 0.5579]], "relaxed_in": "r²SCAN+rVV10", "starting_structure": "a calculated one from the Alexandria database"}, "ground_state": {"method": "r²SCAN+rVV10", "program": "dft", "energy_above_hull_meV_per_atom": 122, "magnetic_order": "none"}, "notes_on_the_results": {"notes": ["Spin–orbit coupling may invert these bands, which would make these masses false."]}, "run_times": {"this_property": ["r²SCAN+rVV10 single point with band energies, 6 runs (16 atoms, 48 k-points): from 11 s (bands at 30 k-points) to 34 s (bands at 320 k-points) on 16 vCPUs (AMD EPYC), summing to 2.5 min.", "r²SCAN+rVV10 single point with band energies (16 atoms, 48 k-points, bands at 1 k-point): 14 s on 4 vCPUs (AMD EPYC).", "BoltzTraP2, band interpolation and Boltzmann transport (16 atoms, 6 bands, 649 irreducible k-points): 12 s on 4 vCPUs (AMD EPYC).", "Together these used 42 vCPU-minutes."]}}